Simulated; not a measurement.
{"formula": "Y4Rh3Pd", "space_group": "P4/mmm", "property": "optical response and colour of a metal", "method": {"name": "r²SCAN", "program": "dft", "known_error": "In our tests on 21 metals, its reflectance near 633 nm missed the measured one by 4 percentage points in the median, but by 19 to 28 in copper, TiN and AuAl₂, and in an earlier test by 38 in VN."}, "notes": ["The spectrum is that of independent particles, without local fields or spin–orbit coupling. The free electrons' damping isn't calculated, but taken as 0.1 eV. The transitions between bands are smeared by 0.1 eV, and their lifetimes, which would smooth peaks and dips, are left out.", "A reflectance is a flat surface's at normal incidence, and the colour is that of its mirror reflection in daylight. They and ε are means over polarisations. The film is free-standing and has that mean ε, and the sunlight is AM1.5G. The sphere is far smaller than the wavelength, and a value for a range is a mean over photon energy. The dip is the lowest clear local minimum from 390 to 750 nm, and its place is only rough.", "The lowest plasmon is taken as the first energy at which ε₁ rises through zero with an ε₂ under 2, or under 5 if that zero is sharp. The strongest peak of energy loss can lie far higher. Over 8 eV ε₁ often grazes zero, so the plasmon can be many eV wide, and another zero could have counted. Its energy hasn't been tested against measurement."], "structure": {"cell": {"a": 4.846, "c": 6.913}, "sites": [["Y", "4i", 0, 0.5, 0.2467], ["Rh", "1a", 0, 0, 0], ["Rh", "1b", 0, 0, 0.5], ["Rh", "1c", 0.5, 0.5, 0], ["Pd", "1d", 0.5, 0.5, 0.5]], "relaxed_in": "r²SCAN", "starting_structure": "a calculated one from the Alexandria database"}, "values": {"unscreened_plasma_energy_of_free_electrons_eV": 4.61, "least_unscreened_plasma_energy_over_polarisations_eV": 4.49, "polarisation_of_plasmon_and_onset": "none, as they are those of the mean ε", "lowest_plasmon_eV": 11.26, "interband_onset_eV": null, "reflectance_percent": {"450 nm": 34, "550 nm": 43, "633 nm": 56, "650 nm": 58}, "permittivity_at_633_nm": {"ε1": -5.2, "ε2": 9.3}, "dip_in_reflectance": {"wavelength_nm": 450, "reflectance_percent": 34}, "interband_ε2": {"0.5 eV": 71, "0.75 eV": 41, "1 eV": 28, "1.25 eV": 21, "1.5 eV": 15, "2 eV": 8.8, "3 eV": 9.4, "5 eV": 9.0}, "plasmonic_quality_−ε1/ε2_at_633_nm": 0.56, "colour_CIELAB": {"L*": 73, "a*": 7, "b*": 11, "C*": 13}, "sunlight_absorbed_by_an_opaque_piece_percent": 40, "daylight_through_a_10_nm_film_percent": 45, "width_of_hyperbolic_range_eV": 0.0, "absorption_of_a_small_sphere_in_water_um2_per_um3": {"400 to 700 nm": 24, "700 to 1350 nm": 6.1}, "mean_interband_ε2_from_800_to_2500_nm": 32}, "ground_state": {"method": "r²SCAN", "program": "dft", "energy_above_hull_meV_per_atom": 10, "magnetic_order": "none"}, "notes_on_the_results": {"notes": ["The free electrons' plasma energy is 4.61 eV (4.5 across c and 4.8 along c). The mean ε₁ first rises through zero at 2.41 eV, but with an ε₂ of 8.2 that is too damped to count as a plasmon. The lowest zero that is sharp, or has little loss, is the plasmon at 11.26 eV.", "Up to 8 eV, the mean ε₂ of the transitions between bands has a local peak of 11 at 4.5 eV. It is already over 1 at 0.3 eV, the lowest energy that is looked at, so no onset is given. A clear window, in which it stays under 1 just above the plasmon, is looked for only where the plasmon lies under 5 eV.", "Between 0.5 and 5 eV, a small sphere of it in water absorbs with its most prominent peak at 2.21 eV, where its cross-section for each volume is 28 μm² per μm³ and ε is −2.2 + 7.8i for the polarisation that absorbs most. By 5 eV that cross-section has risen further, to 54. The sphere's plasmon needs ε₁ near −3.5 and a small ε₂.", "From 4.63 eV to 4.92 eV, ε₁ is negative for one polarisation and positive for another. But to count as hyperbolic it has to be larger in size than ε₂ in both, and no such range is 0.05 eV wide. Within that stretch it comes nearest at 4.72 eV, where ε is −0.55 + 10i across c and 0.95 + 9.9i along c."]}, "run_times": {"this_property": ["r²SCAN single point with independent-particle optics (8 atoms, 392 k-points, 196-point k-mesh for the optics, 145 bands, k·p interpolation between the k-points): 77 s on 4 vCPUs (AMD EPYC)."]}}